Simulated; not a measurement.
{"formula": "CoSb2O6", "space_group": "P4_2/mnm", "property": "relaxed structure and ground state", "method": {"name": "rev-vdW-DF2", "program": "VASP 6.6.1", "in_general": "The crystal is relaxed with density functional theory in VASP, a plane-wave PAW code, using rev-vdW-DF2, a nonlocal van der Waals functional, with spin. DFT starts from a learned potential's guess (PET-MAD or PET-OMat) where that lies near the starting structure, and from the starting structure too where the guess goes far. A few collinear magnetic orders are tried wherever a moment survives, and the relaxation keeps the starting symmetry unless such an order lowers it. All this is at 0 K, for perfectly ordered crystals, without zero-point energy, spin–orbit coupling or a Hubbard U. VASP gives the energies, forces and stresses, and our own optimiser moves the atoms and the cell, with the stress corrected for the finite cutoff.", "caveats": ["This functional's exchange is a GGA's, which makes a magnetic insulator's gap far too narrow, or closes it. In our test rev-vdW-DF2 gave NiCl₂ 1.0 eV, where HSE06 gave 4.2.", "The ground state's runs didn't search the filling of the open d or f shell, so a state of lower energy, perhaps with a gap, may have been missed."]}, "notes": ["This functional's exchange is a GGA's, which makes a magnetic insulator's gap far too narrow, or closes it. In our test rev-vdW-DF2 gave NiCl₂ 1.0 eV, where HSE06 gave 4.2."], "values": {"volume_Å3_per_atom": 11.55, "density_g_per_cm3": 6.36, "formation_energy_eV_per_atom": -1.342, "band_gap_eV": 0.0, "magnetic_order": "antiferromagnetic", "net_spin_moment_μB_per_formula_unit": 0.0, "largest_atomic_spin_moment_μB": 2.48}, "structure": {"cell": {"a": 4.688, "c": 9.461}, "sites": [["Co", "2a", 0, 0, 0], ["Sb", "4e", 0, 0, 0.3326], ["O", "4f", 0.3052, 0.3052, 0], ["O", "8j", 0.3047, 0.3047, 0.331]], "relaxed_in": "rev-vdW-DF2", "starting_structure": "a measured one from the Crystallography Open Database", "before_relaxation": {"space_group": "P4_2/mnm", "cell": {"a": 4.65, "c": 9.276}, "sites": [["Co", "2a", 0, 0, 0], ["Sb", "4e", 0, 0, 0.3358], ["O", "4f", 0.3082, 0.3082, 0], ["O", "8j", 0.3026, 0.3026, 0.3264]]}}, "measured": ["Measured at an unlisted temperature: a = 4.650 Å and c = 9.276 Å (Reimers et al., Journal of Solid State Chemistry 83, 20, 1989; COD 1530639). The relaxed volume is 3.7% larger. In the measured cell, the relaxed fractional coordinates put every atom within 0.05 Å of its measured place."], "notes_on_the_results": {"notes": ["Relaxed CoSb₂O₆: space group P4_2/mnm, 18 atoms in the primitive cell, 11.55 Å³ per atom, 6.36 g/cm³", "Neighbours: Co has 6 O (2 at 2.02 and 4 at 2.06 Å) [CoO₆ octahedron, angles 78 to 102°]. Sb has 6 O (4 at 2.02 and 2 at 2.04 Å) [SbO₆ octahedron, angles 78 to 101°]. O1 has 1 Co at 2.02 Å and 2 Sb at 2.04 Å. O2 has 2 Sb at 2.02 Å and 1 Co at 2.06 Å. The shortest Co–Sb distance is 3.15 Å and Sb–Sb 3.17 Å.", "Formation energy: −1.342 eV per atom, from ferromagnetic hcp Co (space group P6_3/mmc), rhombohedral Sb (space group R-3m) and O₂ molecules.", "Magnetism: antiferromagnetic, with no net moment. Spins are opposed in half of the Co–Co pairs at 4.69 Å and in half at 5.78 Å. The spins form (100) layers 2.3 Å apart, two up and two down. The moments within atomic spheres, whose radii are about 0.4 of each atom's shortest bond and so grow with it, are Co ±2.48, O1 ±0.05, O2 ±0.05 μB.", "This is the lowest state found from six collinear starts. On the structure relaxed from parallel spins, rougher runs with fewer k-points give the states these energies in meV per Co, by the share of Co–Co pairs that are opposed: this order (half at 4.69 Å and half at 5.78 Å), −12.9; parallel, 0; all at 4.69 Å and half at 5.78 Å, +2.3; none at 4.69 Å and half at 5.78 Å, +5.4. With the full k-points, and relaxed only where that promised a gain, this state lies 9.5 meV per Co below parallel spins. Relaxing this order promised next to no gain, so its structure is the one to which the parallel start relaxed. The list leaves out further states, from +12.2 up.", "Band gap (rev-vdW-DF2): none, or under 0.05 eV, as the valence and conduction bands touch or nearly do. The density of states at the Fermi level, averaged over about 0.1 eV, is 0.17 per eV per atom."]}, "run_times": {"this_calculation": ["VASP, rev-vdW-DF2 single point, 13 runs: from 51 s (18 atoms, 64 k-points, light settings) to 69 min (36 atoms, 108 k-points, spin-polarised) on 32 vCPUs, summing to 2.6 h.", "The learned potential PET-OMat, finite-difference Hessian to precondition DFT's relaxation, 2 runs (18 atoms): 11 to 16 s each on 4 vCPUs.", "VASP, rev-vdW-DF2 relaxation, 2 runs (18 atoms, 100 k-points): 6.4 min (spin-polarised, 4 steps) and 7.1 min (5 steps) on 32 vCPUs.", "VASP, rev-vdW-DF2 single point with band energies, 3 runs (36 atoms, 108 k-points, spin-polarised): from 19 min (bands at 22 k-points) to 38 min (bands at 61 k-points) on 32 vCPUs, summing to 77 min.", "Together these used 133 vCPU-hours."]}}